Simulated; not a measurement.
{"formula": "C14H15AlBCl4NO2", "space_group": "P-1", "property": "electric field gradients and quadrupole couplings", "method": {"name": "r²SCAN+rVV10", "program": "dft", "known_error": "In our tests on 74 crystals, 83 quadrupole couplings of various elements lay typically 10% from the measured ones, and within 25% four times in five, though small ones can be far off."}, "notes": ["The gradients are for atoms at rest. Vzz is the tensor's principal value of largest size. A coupling is the size of eQVzz/h, for the isotope's tabulated quadrupole moment Q (Stone, IAEA, INDC(NDS)-0833, 2021). A site's number counts its element's sites in the structure's order.", "Our tests had no ²H, and no ¹⁴N in a molecule. Where water or a CH₃, NH₃ or NH₄ group turns, a measured coupling is an average, and can be far smaller.", "The remaining notes are on the crystal's structure and ground state.", "In a crystal of molecules, the gap in r²SCAN+rVV10 was typically 35 to 45% narrower than by G₀W₀ in our tests."], "caution": "Some of these results are doubtful; see the notes after them.", "values": {"sites": {"N": {"Vzz_1e21_V_per_m2": -1.61, "asymmetry": 0.57, "isotope": "14N", "quadrupole_coupling_size_MHz": 0.797, "highest_NQR_line_MHz": 0.711}, "H1": {"Vzz_1e21_V_per_m2": 2.72, "asymmetry": 0.09, "isotope": "2H", "quadrupole_coupling_size_MHz": 0.188, "highest_NQR_line_MHz": 0.145}, "H2": {"Vzz_1e21_V_per_m2": 2.9, "asymmetry": 0.06, "isotope": "2H", "quadrupole_coupling_size_MHz": 0.2, "highest_NQR_line_MHz": 0.153}, "H3": {"Vzz_1e21_V_per_m2": 2.9, "asymmetry": 0.04, "isotope": "2H", "quadrupole_coupling_size_MHz": 0.201, "highest_NQR_line_MHz": 0.153}, "H4": {"Vzz_1e21_V_per_m2": 2.79, "asymmetry": 0.09, "isotope": "2H", "quadrupole_coupling_size_MHz": 0.193, "highest_NQR_line_MHz": 0.149}, "H5": {"Vzz_1e21_V_per_m2": 2.83, "asymmetry": 0.06, "isotope": "2H", "quadrupole_coupling_size_MHz": 0.195, "highest_NQR_line_MHz": 0.15}, "H6": {"Vzz_1e21_V_per_m2": 2.73, "asymmetry": 0.09, "isotope": "2H", "quadrupole_coupling_size_MHz": 0.189, "highest_NQR_line_MHz": 0.146}, "H7": {"Vzz_1e21_V_per_m2": 2.86, "asymmetry": 0.06, "isotope": "2H", "quadrupole_coupling_size_MHz": 0.198, "highest_NQR_line_MHz": 0.151}, "H8": {"Vzz_1e21_V_per_m2": 2.74, "asymmetry": 0.1, "isotope": "2H", "quadrupole_coupling_size_MHz": 0.19, "highest_NQR_line_MHz": 0.147}, "H9": {"Vzz_1e21_V_per_m2": 2.86, "asymmetry": 0.06, "isotope": "2H", "quadrupole_coupling_size_MHz": 0.198, "highest_NQR_line_MHz": 0.151}, "H10": {"Vzz_1e21_V_per_m2": 2.9, "asymmetry": 0.08, "isotope": "2H", "quadrupole_coupling_size_MHz": 0.2, "highest_NQR_line_MHz": 0.154}, "H11": {"Vzz_1e21_V_per_m2": 2.73, "asymmetry": 0.09, "isotope": "2H", "quadrupole_coupling_size_MHz": 0.188, "highest_NQR_line_MHz": 0.145}, "H12": {"Vzz_1e21_V_per_m2": 2.85, "asymmetry": 0.07, "isotope": "2H", "quadrupole_coupling_size_MHz": 0.197, "highest_NQR_line_MHz": 0.151}, "H13": {"Vzz_1e21_V_per_m2": 2.69, "asymmetry": 0.09, "isotope": "2H", "quadrupole_coupling_size_MHz": 0.186, "highest_NQR_line_MHz": 0.143}, "H14": {"Vzz_1e21_V_per_m2": 2.88, "asymmetry": 0.07, "isotope": "2H", "quadrupole_coupling_size_MHz": 0.199, "highest_NQR_line_MHz": 0.153}, "H15": {"Vzz_1e21_V_per_m2": 2.73, "asymmetry": 0.09, "isotope": "2H", "quadrupole_coupling_size_MHz": 0.188, "highest_NQR_line_MHz": 0.145}, "Al": {"Vzz_1e21_V_per_m2": -0.38, "asymmetry": 0.7, "isotope": "27Al", "quadrupole_coupling_size_MHz": 1.35, "highest_NQR_line_MHz": 0.375}, "B": {"Vzz_1e21_V_per_m2": 2.66, "asymmetry": 0.81, "isotope": "11B", "quadrupole_coupling_size_MHz": 2.61, "highest_NQR_line_MHz": 1.44}, "C1": {"Vzz_1e21_V_per_m2": 3.27, "asymmetry": 0.38}, "C2": {"Vzz_1e21_V_per_m2": 2.15, "asymmetry": 0.26}, "C3": {"Vzz_1e21_V_per_m2": 2.58, "asymmetry": 0.26}, "C4": {"Vzz_1e21_V_per_m2": -3.41, "asymmetry": 0.67}, "C5": {"Vzz_1e21_V_per_m2": -3.29, "asymmetry": 0.57}, "C6": {"Vzz_1e21_V_per_m2": 3.23, "asymmetry": 0.08}, "C7": {"Vzz_1e21_V_per_m2": 3.41, "asymmetry": 0.06}, "C8": {"Vzz_1e21_V_per_m2": 4.66, "asymmetry": 0.01}, "C9": {"Vzz_1e21_V_per_m2": 2.69, "asymmetry": 0.13}, "C10": {"Vzz_1e21_V_per_m2": 2.78, "asymmetry": 0.23}, "C11": {"Vzz_1e21_V_per_m2": -3.4, "asymmetry": 0.71}, "C12": {"Vzz_1e21_V_per_m2": 4.32, "asymmetry": 0.05}, "C13": {"Vzz_1e21_V_per_m2": 2.46, "asymmetry": 0.12}, "C14": {"Vzz_1e21_V_per_m2": 2.37, "asymmetry": 0.24}, "O1": {"Vzz_1e21_V_per_m2": 12.7, "asymmetry": 0.07, "isotope": "17O", "quadrupole_coupling_size_MHz": 7.87, "highest_NQR_line_MHz": 2.36}, "O2": {"Vzz_1e21_V_per_m2": 12.8, "asymmetry": 0.09, "isotope": "17O", "quadrupole_coupling_size_MHz": 7.9, "highest_NQR_line_MHz": 2.36}, "Cl1": {"Vzz_1e21_V_per_m2": 10.6, "asymmetry": 0.26, "Vzz_axis": "towards a neighbouring Al", "isotope": "35Cl", "quadrupole_coupling_size_MHz": 20.9, "highest_NQR_line_MHz": 10.6}, "Cl2": {"Vzz_1e21_V_per_m2": 11.0, "asymmetry": 0.14, "Vzz_axis": "towards a neighbouring Al", "isotope": "35Cl", "quadrupole_coupling_size_MHz": 21.7, "highest_NQR_line_MHz": 10.9}, "Cl3": {"Vzz_1e21_V_per_m2": 11.8, "asymmetry": 0.04, "Vzz_axis": "towards a neighbouring Al", "isotope": "35Cl", "quadrupole_coupling_size_MHz": 23.4, "highest_NQR_line_MHz": 11.7}, "Cl4": {"Vzz_1e21_V_per_m2": 11.3, "asymmetry": 0.12, "Vzz_axis": "towards a neighbouring Al", "isotope": "35Cl", "quadrupole_coupling_size_MHz": 22.4, "highest_NQR_line_MHz": 11.2}}}, "structure": {"cell": {"a": 6.794, "b": 7.574, "c": 17.207, "alpha": 84.74, "beta": 85.98, "gamma": 79.06}, "sites": [["N", "2i", 0.1982, 0.0992, 0.3332], ["H", "2i", 0.0271, 0.9411, 0.408], ["H", "2i", 0.099, 0.5805, 0.8695], ["H", "2i", 0.1055, 0.2178, 0.3469], ["H", "2i", 0.1799, 0.8472, 0.7041], ["H", "2i", 0.1829, 0.5035, 0.1952], ["H", "2i", 0.2238, 0.0158, 0.4527], ["H", "2i", 0.2871, 0.8142, 0.1046], ["H", "2i", 0.2824, 0.8384, 0.3883], ["H", "2i", 0.3133, 0.9546, 0.8184], ["H", "2i", 0.4184, 0.919, 0.2167], ["H", "2i", 0.4162, 0.233, 0.2729], ["H", "2i", 0.3872, 0.7409, 0.9779], ["H", "2i", 0.4322, 0.1996, 0.3765], ["H", "2i", 0.4694, 0.5749, 0.8577], ["H", "2i", 0.5113, 0.013, 0.3192], ["Al", "2i", 0.1953, 0.4399, 0.6246], ["B", "2i", 0.1026, 0.156, 0.9339], ["C", "2i", 0.0236, 0.0807, 0.8647], ["C", "2i", 0.0546, 0.3845, 0.1073], ["C", "2i", 0.08, 0.9223, 0.7465], ["C", "2i", 0.1036, 0.2932, 0.041], ["C", "2i", 0.1255, 0.0419, 0.2624], ["C", "2i", 0.1533, 0.9838, 0.8102], ["C", "2i", 0.1828, 0.8888, 0.1457], ["C", "2i", 0.1812, 0.9626, 0.4011], ["C", "2i", 0.2141, 0.4303, 0.1431], ["C", "2i", 0.2587, 0.9489, 0.2092], ["C", "2i", 0.3005, 0.2489, 0.0108], ["C", "2i", 0.4058, 0.1392, 0.3241], ["C", "2i", 0.4115, 0.3853, 0.113], ["C", "2i", 0.4595, 0.2925, 0.0456], ["O", "2i", 0.0218, 0.7667, 0.0058], ["O", "2i", 0.3024, 0.1616, 0.9437], ["Cl", "2i", 0.1217, 0.5397, 0.3488], ["Cl", "2i", 0.2324, 0.6925, 0.5635], ["Cl", "2i", 0.3059, 0.2171, 0.5561], ["Cl", "2i", 0.346, 0.4078, 0.732]], "relaxed_in": "r²SCAN+rVV10", "starting_structure": "a measured one from the Crystallography Open Database"}, "ground_state": {"method": "r²SCAN+rVV10", "program": "dft", "energy_above_hull_meV_per_atom": 172, "magnetic_order": "none"}, "notes_on_the_results": {"notes": ["By Löwdin's projections, Cl2's p orbital along the axis of Vzz holds 1.71 electrons, and the two across it 1.91 each on average; Cl3's p orbital along the axis of Vzz holds 1.71 electrons, and the two across it 1.91 each on average; Cl4's p orbital along the axis of Vzz holds 1.71 electrons, and the two across it 1.91 each on average. These counts move charge from anions to cations, so they compare only between sites with like neighbours, and to about 0.03 electron. In our tests such counts followed large changes of a gradient, but not always those of about 10%.", "Where the asymmetry is near 1, Vzz's sign and axis say little."]}, "run_times": {"this_property": ["r²SCAN+rVV10 single point with electric field gradients (76 atoms, 50 k-points): 23 s on 16 vCPUs (AMD EPYC).", "r²SCAN+rVV10 single point (76 atoms, 50 k-points): 88 s on 16 vCPUs (Intel Xeon).", "Together these used 30 vCPU-minutes."]}}